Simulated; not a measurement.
{"formula": "Sr3Ca5Te8", "space_group": "R-3m", "property": "band gap under pressure", "method": {"name": "r²SCAN+rVV10, from cells of slightly less and more volume with the shape and atoms relaxed, at 0 K", "program": "dft", "known_error": "In our tests of r²SCAN on nine mostly stiff crystals without moments, the gap's dE/d ln V was on average 1.0 eV from the measured one and its dE/dP 7 meV per GPa, though a soft crystal's error per GPa can be many times that."}, "notes": ["The slopes leave out spin–orbit coupling, which can change them.", "The remaining notes are on the crystal's structure and ground state.", "The gap in r²SCAN+rVV10 is typically 20 to 30% too narrow, by our tests.", "With spin–orbit coupling a gap in r²SCAN+rVV10 is usually too narrow, so it needn't be nearer the real one than the gap without."], "structure": {"cell": {"a": 9.147, "c": 22.417}, "sites": [["Sr", "9d", 0.5, 0, 0.5], ["Ca", "3a", 0, 0, 0], ["Ca", "3b", 0, 0, 0.5], ["Ca", "9e", 0.5, 0, 0], ["Te", "6c", 0, 0, 0.2543], ["Te", "18h", 0.1638, 0.8362, 0.5862]], "relaxed_in": "r²SCAN+rVV10", "starting_structure": "a calculated one from the Alexandria database"}, "values": {"gap_slope_with_pressure_meV_per_GPa": -67.7, "gap_slope_with_log_volume_eV": 2.69, "least_direct_gap_slope_with_log_volume_eV": 2.69, "hydrostatic_bulk_modulus_GPa": 39.7}, "ground_state": {"method": "r²SCAN+rVV10", "program": "dft", "energy_above_hull_meV_per_atom": 9, "band_gap_eV": 1.94, "band_gap_with_spin_orbit_eV": 1.66, "magnetic_order": "none"}, "notes_on_the_results": {"notes": ["With 2% less and more volume (steps of 0.02 in ln V), and the shape and atoms relaxed, the pressure changes by +0.83 and −0.76 GPa, which is a bulk modulus of 39.7 GPa. Each 1% of volume changes a by 0.34% and c by 0.33%.", "The r²SCAN+rVV10 gap changes by −55 meV when squeezed and by +52 meV when stretched, so dE/d ln V is 2.69 eV and dE/dP is −67.7 meV per GPa.", "The gap stays direct, so the least direct gap has nearly the same slope."]}, "run_times": {"this_property": ["r²SCAN+rVV10 relaxation in a fixed cell, 5 runs (16 atoms, 4×4×4 k-mesh): from 10 s (1 step) to 14 s (2 steps) on 16 vCPUs, summing to 63 s.", "r²SCAN+rVV10 single point with band energies, 3 runs (16 atoms, 16 k-points, bands at 24 k-points): 7 to 21 s each on 16 vCPUs, summing to 35 s.", "Together these used 26 vCPU-minutes."]}}